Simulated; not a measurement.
{"subject": "InGaZnO₄ with P on 11.1% of the Ga sites (1.4×10²¹ cm⁻³)", "series": ["Dopants on 11.1% of the Ga sites of InGaZnO₄ (1.4×10²¹ cm⁻³)", "P on Ga in InGaZnO₄"], "host": {"name": "InGaZnO₄", "space_group": "R3m", "conventional_vectors_ang": {"a": [-1.655, 2.867, 0.0], "b": [3.311, 0.0, 0.0], "c": [0.0, 0.0, -25.765]}, "about": "Its lattice was relaxed beforehand in our DFT code, with r²SCAN. It's a crystal with its Ga and Zn in separate layers. Real IGZO has those mixed, and in transistors is mostly amorphous.", "conduction_edge_at": "Γ", "valence_edge_at": "0.33 of the way from Γ to Z"}, "cell": {"about": "One neutral dopant in a periodic cell with the undoped lattice, so the dopants form an ordered array, all of them substitutional, with no pairs, clusters or compensating defects. It doesn't show whether so much can be dissolved, or how much of it would be active in a real sample. In particular, one neutral dopant can't form a negative DX centre by taking another's electron.", "formula": "Zn9In9Ga8O36P", "nearest_dopants_apart_ang": 9.9, "vectors_ang": [[-4.966, 8.601, 0.0], [9.932, 0.0, 0.0], [4.966, -0.956, -8.588]]}, "structure": {"method": "r²SCAN in VASP 6.6.1 (our patched build), on a k-mesh of 3×3×3, through Γ, with our own optimiser. PBEsol first relaxed 6 starts with no symmetry in a cell of 63 atoms: the dopant on its site, with its neighbours moved out or in, with a bond broken in either of two ways, and shaken. r²SCAN then relaxed the lowest few there, each with the symmetry that it nearly had, and the best once more with no symmetry and a bond stretched. That search was repeated in a cell of 28 atoms, where free electrons cost more, and its best form, if new, was tried too. A form with less symmetry is taken only if it's lower by about 0.03 eV. In r²SCAN, a dopant whose valence differs from the replaced atom's began with a moment, and unless one is given lost it, or was lower without it. A hybrid's own relaxation, which wasn't run, might trap a carrier that this leaves free.", "known_error": "The search can miss a lower form for a dopant with two or more spare electrons. ", "site": "Ga site, beside 5 O", "point_group": "m", "dopant's_move_ang": 0.04, "bonds_ang": ["O 1.610", "O 1.610", "O 1.611", "O 1.737", "O 1.823"], "the_replaced_atom's_bonds_ang": ["O 1.911", "O 1.911", "O 1.911", "O 1.954", "O 1.971"], "atoms_near_the_dopant_ang": ["P 0.000 0.000 0.000", "O -1.392 0.807 -0.041", "O 1.392 0.807 -0.041", "O 0.000 -1.610 -0.042", "O 0.000 -0.001 1.737", "O 0.000 -0.001 -1.823", "Zn -1.631 0.949 -2.608", "Zn 1.631 0.949 -2.608", "Zn 0.000 -1.886 -2.623", "Ga 1.678 -2.858 -0.041", "Ga -1.678 -2.858 -0.041", "Ga 3.316 -0.026 -0.047", "Ga -3.316 -0.026 -0.047", "Ga -1.638 2.889 -0.034", "Ga 1.638 2.889 -0.034", "In -1.664 0.960 3.009", "In 1.664 0.960 3.009", "In 0.000 -1.924 3.024", "O 3.266 0.019 1.870", "O -3.267 0.019 1.870", "O 1.614 -2.846 1.881", "O -1.614 -2.846 1.881", "O -1.658 2.827 1.888", "O 1.658 2.827 1.888", "O -1.655 2.819 -1.972", "O 1.655 2.819 -1.972", "O 1.613 -2.838 -1.985", "O -1.613 -2.838 -1.985", "O 3.268 0.023 -1.983", "O -3.268 0.023 -1.983", "O 0.000 3.838 -0.066", "O 3.324 -1.921 -0.072", "O -3.324 -1.921 -0.072"], "other_forms": [{"energy_over_it_eV": 0.19, "site": "Ga site, beside 5 O", "point_group": "1", "keeps_the_site's_symmetry": false, "dopant's_move_ang": 0.26, "bonds_ang": ["O 1.646", "O 1.648", "O 1.694", "O 2.331", "O 3.292"]}], "notes": ["This cell's shape keeps only a mirror of the crystal's symmetry.", "Another site or form lies close, and the other methods might prefer it."]}, "lattice_strain": {"method": "r²SCAN in VASP 6.6.1 (our patched build): the doped cell's stress, less the undoped cell's and corrected for the plane waves' cutoff and the forces left on its atoms, over the host's stiffness. This is the strain that would free the cell, to first order, averaged over the dopant's orientations. It includes the free carriers' own effect. The bands below are at the undoped lattice, and the gap's further change is the undoped host's under this strain, in r²SCAN.", "known_error": "Against measured lattices, for 17 dopants in Si, Ge, diamond, GaAs, GaSb and two oxides, the median error in the strain over the dopants' density was 0.25 Å³, or 9%, with every sign right, which passed our check. In those oxides, Nb's in SrTiO₃ was 1% too large, and Sn's in In₂O₃ 37% too small. It has no layered host.", "mean_linear_strain_percent": 0.179, "by_axis_percent": {"across c": 0.485, "along c": -0.434}, "linear_strain_over_the_dopants'_density_ang3": 1.31, "gap's_further_change_eV": -0.005}, "bands": {"method": "Each method is a self-consistent run in VASP 6.6.1 (our patched build) on the structure above, with a Gaussian smearing of 0.08 eV and no spin–orbit coupling. Our own script unfolds its orbitals by projecting them on the host's Bloch states. A doped cell's band edge is where most of the weight of the host's edge state has gone, so the dopant's own states may lie in the gap beyond it. Where the dopant splits degenerate states, an edge or valley is the mean of those that fold onto one k-point of the cell. Changes are from the same cell with no dopant, and an edge's own shift is against the mean potential at the cores of the host's atoms beyond the dopant's neighbours. A share on an atom is that of the weight within all the atoms' spheres. Carriers count as free where over half of their orbital (or 35%, if that gives a whole number of them) lies on the host's few states nearest the edge, or nearly all on its nearest dozen, and the edge itself holds some. Two filled orbitals that share one such state evenly count as one. The plane waves reach 430 eV, with the PAW files Ga_d_GW, In_d_GW, O_GW, P_GW and Zn_GW. The undoped host's Fermi surface for that many carriers comes from fine k-meshes of its primitive cell, in the same method, at 0 K, and gives the rigid bands' values. The unfolded band's shift and slope at 2 pairs of k-points then give the values with the dopant, and those with the same carriers in a uniform background in its place. Those points lie away from the array's Bragg planes, on HSE06's surface for the nearest of 0.5, 1, 2 or 3 carriers in the cell. An ordered array also slows an orbital just by mixing in the host's states that it folds nearby, as a random alloy wouldn't. So the slope is divided by that which the same mixture of up to 14 of the nearest would have in the rigid bands. The Fermi level and the edges keep the array's repulsion between those states, except among nearly level ones, whose mean is taken. The optical mass is ne²/ε₀ωp², with ωp unscreened, so a measured plasma edge lies lower by about √ε∞. It has no enhancement by phonons. None of these functionals has the carriers' dynamical screening, which narrows a real doped crystal's gap, and only the hybrid has part of their exchange. The absorption edge is the lowest vertical transition that the carriers don't block, whether or not it's allowed, with no excitons or band tails. The band that holds no carriers is taken to shift as its edge does. The array folds host states near the conduction edge onto each other, and the dopant's self-consistent potential mixes them. The scattering potential is the root-mean-square matrix element between those that first become nearly level, about 1.51 eV from the edge and 0.73 Å⁻¹ apart, times the cell's volume. Where a second band is nearly level at the same wavevector, the mean includes the element with it too, which may be zero by symmetry. In the Born approximation the rate of scattering between them goes as its square. It isn't a mobility, and says nothing of scattering between other states. It's left out where the dopant mixes them strongly with further levels.", "known_error": "The masses missed our check against measured plasma energies: for 10 pairs of host and dopant, HSE06's median error was 32%, and the meta-GGAs' 19 to 34%. In HSE06, Mo in In₂O₃ got no mass, and counts as a miss. P in Ge was within 1%, Sn in In₂O₃ about 10% too light, C in GaAs 45% too heavy, and Nb in SrTiO₃ 65% too light. Two labs' masses for Al in ZnO themselves differ by a factor of 1.8. The rise of the absorption edge, or of the Fermi level over the valence edge, missed our check: for 10 donors in oxides and GaN, HSE06's was always above the measured one, by a median of 0.24 eV, or 82%, and the meta-GGAs' by 0.23 to 0.29 eV. It had the right order in 39 of the 41 pairs of one lab's samples that differ by over 0.05 eV. The gap's narrowing by carriers missed our check: for Si in β-Ga₂O₃ and Zn in GaAs, HSE06 gave only about 12% of that inferred from measurements, and the meta-GGAs about 5%. In our tests on F in ZnO and Al in Si, a cutoff of 620 eV with finer grids moved the meta-GGAs' change of gap, Fermi level and mass by at most 1%. For Al in 54 atoms of Si, a finer k-mesh moved HSE06's by 3%, 1% and under 1%. The array's shape matters. For 147 dopants in two shapes of cell, scaled to one concentration, r²SCAN's change of gap differed by a median of 0.012 eV (28% of it), and for one in ten by over 0.04 eV, or more than its own size. Between two shapes of cell, for 120 donors and acceptors in r²SCAN, the dopant's effect on the Fermi level differed by a median of 0.006 eV (2% of its depth), and for one in ten by over 0.04 eV (9%). Its effect on the mass differed by under 4% of the mass for nine in ten. ", "HSE06, a screened hybrid": {"k_mesh": "2×2×2, shifted off Γ", "spin": "It was run without spin.", "outcome": "Each dopant gives 2 free electrons to the host's conduction band, or 2.7×10²¹ cm⁻³.", "undoped_gap_eV": 2.995, "gap_change_eV": -0.304, "conduction_edge": {"shift_eV": -0.42, "weight_kept_percent": 96, "on_the_dopant_percent": 2.0}, "valence_edge": {"shift_eV": -0.116, "weight_kept_percent": 91, "on_the_dopant_percent": 0.1}, "free_electrons": {"with_the_dopant": {"fermi_level_above_the_conduction_edge_eV": 1.983, "fermi_level_above_the_valence_edge_eV": 4.674, "absorption_edge's_rise_eV": 1.681, "optical_mass_in_electron_masses": 0.602, "unscreened_plasma_energy_eV": 2.5}, "undoped_in_a_uniform_background": {"gap_change_eV": -0.2, "fermi_level_above_the_conduction_edge_eV": 2.001, "absorption_edge's_rise_eV": 1.803, "optical_mass_in_electron_masses": 0.591, "unscreened_plasma_energy_eV": 2.52}, "undoped_with_rigid_bands": {"fermi_level_above_the_conduction_edge_eV": 1.896, "absorption_edge's_rise_eV": 1.898, "optical_mass_in_electron_masses": 0.617, "optical_mass_by_axis": {"across c": 0.513}, "unscreened_plasma_energy_eV": 2.47, "states_at_the_fermi_level_per_eV_cm3": 3e+21}}, "band_at_the_fermi_surface": {"slope_over_the_undoped_band's": 1.02, "at_each_pair_of_k_points": [1.04, 1.01], "with_only_the_seven_nearest_put_down_to_the_array": 1.02, "with_the_array's_own_slowing": 1.01, "weight_kept_percent": 94, "on_the_dopant_percent": 1.8, "mostly_in_its_shell": "s", "on_the_replaced_atom_when_undoped_percent": 2.1}, "scattering_potential_for_electrons_eV_ang3": 12.0}, "r²SCAN, a meta-GGA": {"k_mesh": "5×5×5, through Γ", "spin": "It was run without spin.", "outcome": "Each dopant gives 2 free electrons to the host's conduction band, or 2.7×10²¹ cm⁻³.", "undoped_gap_eV": 1.749, "gap_change_eV": -0.084, "conduction_edge": {"shift_eV": -0.189, "weight_kept_percent": 96, "on_the_dopant_percent": 1.9}, "valence_edge": {"shift_eV": -0.105, "weight_kept_percent": 94, "on_the_dopant_percent": 0.1}, "free_electrons": {"with_the_dopant": {"fermi_level_above_the_conduction_edge_eV": 1.867, "fermi_level_above_the_valence_edge_eV": 3.532, "absorption_edge's_rise_eV": 1.786, "optical_mass_in_electron_masses": 0.643, "unscreened_plasma_energy_eV": 2.42}, "undoped_in_a_uniform_background": {"gap_change_eV": -0.001, "fermi_level_above_the_conduction_edge_eV": 1.888, "absorption_edge's_rise_eV": 1.889, "optical_mass_in_electron_masses": 0.63, "unscreened_plasma_energy_eV": 2.44}, "undoped_with_rigid_bands": {"fermi_level_above_the_conduction_edge_eV": 1.875, "absorption_edge's_rise_eV": 1.878, "optical_mass_in_electron_masses": 0.636, "optical_mass_by_axis": {"across c": 0.54}, "unscreened_plasma_energy_eV": 2.43, "states_at_the_fermi_level_per_eV_cm3": 3.1e+21}}, "band_at_the_fermi_surface": {"slope_over_the_undoped_band's": 0.99, "at_each_pair_of_k_points": [1.01, 0.97], "with_only_the_seven_nearest_put_down_to_the_array": 0.98, "with_the_array's_own_slowing": 0.98, "weight_kept_percent": 94, "on_the_dopant_percent": 1.7, "mostly_in_its_shell": "s", "on_the_replaced_atom_when_undoped_percent": 2.0}, "scattering_potential_for_electrons_eV_ang3": 7.0}, "TASK, a meta-GGA made for band gaps": {"k_mesh": "5×5×5, through Γ", "spin": "It was run without spin.", "outcome": "Each dopant gives 2 free electrons to the host's conduction band, or 2.7×10²¹ cm⁻³.", "undoped_gap_eV": 2.671, "gap_change_eV": -0.15, "conduction_edge": {"shift_eV": -0.269, "weight_kept_percent": 96, "on_the_dopant_percent": 2.2}, "valence_edge": {"shift_eV": -0.119, "weight_kept_percent": 94, "on_the_dopant_percent": 0.1}, "free_electrons": {"with_the_dopant": {"fermi_level_above_the_conduction_edge_eV": 1.793, "fermi_level_above_the_valence_edge_eV": 4.313, "absorption_edge's_rise_eV": 1.645, "optical_mass_in_electron_masses": 0.633, "unscreened_plasma_energy_eV": 2.44}, "undoped_in_a_uniform_background": {"gap_change_eV": -0.064, "fermi_level_above_the_conduction_edge_eV": 1.814, "absorption_edge's_rise_eV": 1.753, "optical_mass_in_electron_masses": 0.621, "unscreened_plasma_energy_eV": 2.46}, "undoped_with_rigid_bands": {"fermi_level_above_the_conduction_edge_eV": 1.793, "absorption_edge's_rise_eV": 1.796, "optical_mass_in_electron_masses": 0.636, "optical_mass_by_axis": {"across c": 0.53}, "unscreened_plasma_energy_eV": 2.43, "states_at_the_fermi_level_per_eV_cm3": 3.1e+21}}, "band_at_the_fermi_surface": {"slope_over_the_undoped_band's": 1.0, "at_each_pair_of_k_points": [1.04, 0.98], "with_only_the_seven_nearest_put_down_to_the_array": 1.0, "with_the_array's_own_slowing": 0.98, "weight_kept_percent": 94, "on_the_dopant_percent": 1.9, "mostly_in_its_shell": "s", "on_the_replaced_atom_when_undoped_percent": 2.2}, "scattering_potential_for_electrons_eV_ang3": 11.0}, "LAK, a meta-GGA made for gaps and bonding": {"k_mesh": "5×5×5, through Γ", "spin": "It was run without spin.", "outcome": "Each dopant gives 2 free electrons to the host's conduction band, or 2.7×10²¹ cm⁻³.", "undoped_gap_eV": 1.981, "gap_change_eV": -0.069, "conduction_edge": {"shift_eV": -0.176, "weight_kept_percent": 96, "on_the_dopant_percent": 2.0}, "valence_edge": {"shift_eV": -0.107, "weight_kept_percent": 94, "on_the_dopant_percent": 0.1}, "free_electrons": {"with_the_dopant": {"fermi_level_above_the_conduction_edge_eV": 1.838, "fermi_level_above_the_valence_edge_eV": 3.75, "absorption_edge's_rise_eV": 1.771, "optical_mass_in_electron_masses": 0.632, "unscreened_plasma_energy_eV": 2.44}, "undoped_in_a_uniform_background": {"gap_change_eV": 0.033, "fermi_level_above_the_conduction_edge_eV": 1.855, "absorption_edge's_rise_eV": 1.89, "optical_mass_in_electron_masses": 0.62, "unscreened_plasma_energy_eV": 2.46}, "undoped_with_rigid_bands": {"fermi_level_above_the_conduction_edge_eV": 1.848, "absorption_edge's_rise_eV": 1.85, "optical_mass_in_electron_masses": 0.624, "optical_mass_by_axis": {"across c": 0.535}, "unscreened_plasma_energy_eV": 2.45, "states_at_the_fermi_level_per_eV_cm3": 3.1e+21}}, "band_at_the_fermi_surface": {"slope_over_the_undoped_band's": 0.99, "at_each_pair_of_k_points": [1.01, 0.97], "with_only_the_seven_nearest_put_down_to_the_array": 0.98, "with_the_array's_own_slowing": 0.98, "weight_kept_percent": 94, "on_the_dopant_percent": 1.7, "mostly_in_its_shell": "s", "on_the_replaced_atom_when_undoped_percent": 2.0}, "scattering_potential_for_electrons_eV_ang3": 9.0}}, "run_times": ["PBEsol relaxation of a doped cell in VASP, 12 runs (28 to 63 atoms): 87 to 753 s each on 8 vCPUs (AMD EPYC, Intel Xeon).", "r²SCAN relaxation of a doped cell in VASP, 6 runs (28 to 63 atoms): 1,026 to 5,936 s each on 32 vCPUs (AMD EPYC, Intel Xeon).", "r²SCAN relaxation of a doped cell in VASP, 4 runs (28 atoms): 1,549 to 3,037 s each on 16 vCPUs (AMD EPYC, Intel Xeon).", "r²SCAN bands of the doped cell in VASP (63 atoms): 2,931 s on 32 vCPUs (AMD EPYC).", "r²SCAN stress of the doped cell in VASP (63 atoms): 5,483 s on 32 vCPUs (AMD EPYC).", "r²SCAN stress of the undoped cell in VASP (63 atoms): 3,792 s on 32 vCPUs (AMD EPYC).", "r²SCAN bands of the undoped cell in VASP (63 atoms): 1,882 s on 32 vCPUs (AMD EPYC).", "r²SCAN bands of the undoped cell with carriers in a uniform background in VASP (63 atoms): 2,279 s on 32 vCPUs (AMD EPYC).", "TASK bands of the doped cell in VASP (63 atoms): 3,245 s on 32 vCPUs (AMD EPYC).", "TASK bands of the undoped cell in VASP (63 atoms): 5,241 s on 32 vCPUs (AMD EPYC).", "TASK bands of the undoped cell with carriers in a uniform background in VASP (63 atoms): 2,999 s on 32 vCPUs (AMD EPYC).", "LAK bands of the doped cell in VASP (63 atoms): 3,685 s on 32 vCPUs (AMD EPYC).", "LAK bands of the undoped cell in VASP (63 atoms): 2,930 s on 32 vCPUs (AMD EPYC).", "LAK bands of the undoped cell with carriers in a uniform background in VASP (63 atoms): 2,734 s on 32 vCPUs (AMD EPYC).", "HSE06 bands of the doped cell in VASP (63 atoms): 11,881 s on 32 vCPUs (Intel Xeon).", "HSE06 bands of the undoped cell in VASP (63 atoms): 8,267 s on 32 vCPUs (AMD EPYC).", "HSE06 bands of the undoped cell with carriers in a uniform background in VASP (63 atoms): 8,188 s on 32 vCPUs (Intel Xeon)."]}